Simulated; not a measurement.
{"formula": "InAlTe2", "space_group": "I-42d", "property": "lattice thermal conductivity", "of": {"temperature_K": 300}, "method": {"name": "harmonic phonons by finite displacements in r²SCAN+rVV10", "program": "Our DFT code for the forces and phonopy 4.13 for the interpolation, with our own scripts for the force constants and sums", "known_error": "In our tests of r²SCAN, 11 of 136 crystals with a measured structure had an imaginary mode, and in 7 crystals whose lowest mode was at 20i to 73i cm⁻¹, VASP's lay within 9 cm⁻¹ of it."}, "notes": ["Wavevectors q are in the reciprocal axes of the conventional cell.", "The values leave out spin–orbit coupling.", "The remaining notes are on the crystal's structure and ground state.", "The gap in r²SCAN+rVV10 is typically 20 to 30% too narrow, by our tests."], "caution": "Some of these results are doubtful; see the notes after them.", "values": {"conductivity_W_per_m_K": null}, "structure": {"cell": {"a": 7.775, "c": 8.699}, "sites": [["In", "4a", 0, 0, 0], ["Al", "4b", 0, 0, 0.5], ["Te", "8d", 0.322, 0.25, 0.125]], "relaxed_in": "r²SCAN+rVV10", "starting_structure": "a calculated one from the Alexandria database"}, "ground_state": {"method": "r²SCAN+rVV10", "program": "our DFT code", "energy_above_hull_meV_per_atom": 93, "magnetic_order": "none"}, "notes_on_the_results": {"notes": ["No conductivity was calculated, since the Boltzmann equation needs every phonon to be real.", "There are imaginary modes at 2 of the 4 wavevectors that were calculated. The lowest calculated mode is 29i cm⁻¹ at the zone-boundary point q = (0, 0, 1). It has 62% of its kinetic energy on Te and 37% on In. In moves furthest. So the crystal would distort at 0 K, unless zero-point motion prevents it. Heat can make such a structure stable, which harmonic phonons can't show.", "The remaining notes are on the crystal's structure and ground state.", "The crystal lies 93 meV per atom above another structure of this formula, one from Alexandria in space group I4/mcm."]}, "run_times": {"this_property": ["Our DFT code, r²SCAN+rVV10 single point (8 atoms, 128 k-points): 24 s on 4 vCPUs (Intel Xeon).", "Our DFT code, r²SCAN+rVV10 single point, 30 runs: from 8 s (8 atoms, 128 k-points) to 53 s (16 atoms, 64 k-points) on 16 vCPUs, summing to 11 min.", "Our DFT code, r²SCAN DFPT permittivity and Born charges with their ground state (8 atoms, 75 k-points, further k-points of its own for the field's response): 26 s on 16 vCPUs (Intel Xeon).", "phonopy, phonon spectrum and thermal properties from given force constants (8 atoms): 2 s on 4 vCPUs (Intel Xeon).", "phonopy, phonon density of states from given force constants (8 atoms): 1 s on 4 vCPUs (Intel Xeon).", "Together these used 3.0 vCPU-hours."]}}